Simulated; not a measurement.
{"formula": "Sr3SeO6", "space_group": "R-3", "property": "refractive index and optical absorption", "method": {"name": "r²SCAN by independent particles, moved to HSE06's gap, without excitons, local fields, phonons or spin–orbit coupling", "program": "dft", "known_error": "In our tests on 54 crystals with direct gaps over 1.2 eV, it missed the refractive index measured below the gap by 3% on average, while Abbe numbers were about a quarter too high, and absorption near the edge was often only half the measured."}, "notes": ["Coordinates of k are in the reciprocal axes of the conventional cell.", "The remaining notes are on the crystal's structure and ground state.", "The crystal lies 30 meV per atom above another structure of this formula, one built by analogy with a form of Sr₃WO₆, in space group Cc.", "The gap in r²SCAN is typically 20 to 30% too narrow, by our tests."], "structure": {"cell": {"a": 5.89, "c": 13.82}, "sites": [["Sr", "3a", 0, 0, 0], ["Sr", "6c", 0, 0, 0.2571], ["Se", "3b", 0, 0, 0.5], ["O", "18f", 0.0551, 0.4578, 0.2422]], "relaxed_in": "r²SCAN", "starting_structure": "a calculated one, made by putting other elements into a structure from the Materials Project or the Crystallography Open Database and relaxing it with the learned potential PET-OMat"}, "values": {"refractive_index_at_long_wavelengths": 1.84, "electronic_permittivity": 3.39, "refractive_index_at_589_nm": 1.87, "refractive_index_at_589_nm_by_polarisation": {"across c": 1.87, "along c": 1.86}, "birefringence_at_long_wavelengths": 0.016, "birefringence_at_589_nm": 0.016, "abbe_number": 49, "onset_of_direct_absorption_at_1_per_μm_eV": 5.22, "onset_above_band_gap_eV": 0.46, "onset_of_direct_absorption_at_10_per_μm_eV": 5.93, "direct_absorption_at_589_nm_per_μm": 0, "efficiency_of_an_ideal_solar_cell_0.5_μm_thick_by_direct_absorption_percent": 0.0}, "ground_state": {"method": "r²SCAN", "program": "dft", "energy_above_hull_meV_per_atom": 30, "magnetic_order": "none"}, "notes_on_the_results": {"notes": ["Every transition is moved up by 1.26 eV, which makes the least direct gap 4.95 eV, as in HSE06. The band gap in HSE06 is 4.76 eV, and without phonons nothing is absorbed between the two.", "The transition across r²SCAN's least direct gap, at the zone-boundary point k = (0, 0.5, 1), is forbidden or nearly so: its Kane energy 2|p|²/m is under 0.01 eV. No transition at that point up to 3.0 eV higher has a mean Kane energy of 1 eV.", "Up to 12 eV, the mean ε₂, smoothed by 0.1 eV, has peaks of 1.8 at 6.3 eV, 5.5 at 9.4 eV and 6.4 at 10.7 eV.", "The onsets share the error of HSE06's gap. In our tests on crystals other than halides to which it gave 4 to 6 eV, HSE06 missed 14 measured band gaps by 0.4 eV on average, nearly always too narrow, and 28 edges of absorption by as much, either way."]}, "run_times": {"this_property": ["HSE06 single point with band energies (10 atoms, 50 k-points, bands at 3 k-points): 14 s on 16 vCPUs (AMD EPYC).", "r²SCAN single point with independent-particle optics (10 atoms, 5×5×5 k-mesh, 87 bands, k·p interpolation between the k-points): 31 s on 4 vCPUs (AMD EPYC).", "r²SCAN single point with independent-particle optics (10 atoms, 5×5×5 k-mesh, 1 k-point for the optics, 33 empty bands): 9 s on 4 vCPUs (AMD EPYC).", "Together these used 6.4 vCPU-minutes."]}}